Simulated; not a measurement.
{"material": "La₄Sb₃ on CdS(10-10)", "family": "metallic compounds on III–V and II–VI semiconductors", "design": {"semiconductor": "CdS", "face": "(10-10)", "contact": "La4Sb3"}, "name": "La₄Sb₃ on CdS(10-10)", "semiconductor": "CdS", "semiconductor_face": "(10-10)", "contact": "La4Sb3", "contact_structure": "relaxed from COD 2106120", "contact_space_group": "I-43d", "spin": "none, so any magnetic order is left out", "terminating_element": null, "segregated_element": null, "method": "Periodic cells of alternating semiconductor and contact, each with two interfaces and its own orientation of the contact, which takes the strain. The learned potential PET-MAD chose each cell's endings and arrangement. Our DFT code then relaxed all but the semiconductor's middle in r²SCAN (PAW, 480 eV). A barrier joins r²SCAN's Fermi level to the bulk's HSE06 band edges through the electrostatic potential in that middle, with spin–orbit coupling in the valence edge. It and the interface energy are means of the cell's two interfaces. The interface energy is against the bulk semiconductor and the strained contact, whose strain energy is the learned potential's, at the chemical potentials given, which are in the middle of any range that is left free, and against the pure element for any added atoms. That with no reservoir has each cell at the potentials that favour it least, of those that the two crystals allow. A relaxation has settled once its forces are under 0.12 eV/Å and the next step promises under 0.03 eV, or once they are under 0.35 eV/Å and two steps have gained under 0.03 eV.", "check_against_measurements": {"summary": "This method failed its comparison with measurements on such contacts. Against 47 published barriers of cleanly laid contacts on III–V crystals, nearly all pure metals and two on an antimony-covered face, it was 0.30 eV off (root mean square), and 0.19 eV too low on average. The difference between two contacts on one crystal was 0.22 eV off, which is worse than the 0.17 eV of predicting none, though the difference between two semiconductors under one metal did beat that. These compounds, the ordered alloys and interface energies are unchecked. So these values are this method's, and aren't known to be a real contact's.", "properties": {}}, "notes": ["every interface is clean and at 0 K; the search lets the outer 3 to 4 Å of each crystal mix, which for a reactive metal can take up most or all of the contact, as that may be only 11 Å thick", "the search is short and can miss the lowest arrangement, and the barriers have no image lowering or band bending", "the k-mesh is shifted to leave out the zone's centre, so states at a band's very edge aren't sampled; a negative barrier means that the Fermi level lies in the band, and its size is rough", "VASP supplied the band edges' small steps from the k-mesh to the true extrema, and the spin–orbit shift", "the comparison with measurements above has no II–VI crystal; in a separate one, electron barriers on ZnS, ZnTe and CdTe were nearly 0.4 eV too low"], "caution": "Some of these results are doubtful; see the notes after them.", "electron_barrier_eV": -0.23, "hole_barrier_eV": 2.4, "hse06_band_gap_eV": 2.16, "interface_energy_J_per_m2": -1.33, "interface_energy_with_no_reservoir_J_per_m2": -0.43, "values_are": "means over the cells", "cells_without_a_result": 0, "barrier_standard_error_eV": 0.15, "barrier_standard_error_is": "from the difference between a cell's two interfaces", "chemical_potentials_against_the_elements_eV": {"Cd": -0.81, "S": -0.81, "La": -1.17, "Sb": -1.56}, "cells": [{"contact_face": "(211)", "contact_strains_percent": [4.2, -6.3], "area_angstrom2": 113.1, "formula": "Cd50La31S57Sb18", "electron_barrier_eV": -0.14, "hole_barrier_eV": 2.3, "interface_energy_J_per_m2": -1.47, "rough_electron_barriers_at_the_semiconductors_upper_and_lower_faces_from_the_field_in_its_middle_eV": [-0.48, 0.2], "depth_of_the_deepest_atom_whose_bonding_differs_from_the_bulks_angstrom": 3.7, "k_mesh": [4, 2, 1], "largest_force_eV_per_angstrom": 0.311, "relaxation_settled": true, "thickest_mixed_layer_angstrom": 4.8, "contact_atoms": 49, "contact_atoms_over_3.6_angstrom_from_the_semiconductors": 24, "structure_from_the_learned_potential": {"lattice_angstrom": [[4.17, 6.778, 0.0], [-12.511, 6.778, 0.0], [-0.822, 2.039, 39.16]], "species": ["Sb", "Sb", "Cd", "Sb", "Sb", "La", "La", "La", "S", "La", "La", "S", "S", "S", "S", "S", "S", "La", "La", "Cd", "La", "S", "Cd", "S", "Cd", "Cd", "S", "S", "Cd", "Cd", "S", "S", "Cd", "Cd", "Cd", "S", "Cd", "S", "Cd", "S", "Cd", "S", "Cd", "S", "Cd", "S", "Cd", "S", "Cd", "S", "Cd", "S", "Cd", "S", "Cd", "S", "Cd", "S", "Cd", "S", "Cd", "S", "Cd", "S", "Cd", "S", "Cd", "S", "Cd", "S", "Cd", "S", "Cd", "S", "Cd", "S", "Cd", "S", "Cd", "S", "Cd", "S", "Cd", "S", "Cd", "S", "Cd", "S", "Cd", "S", "Cd", "S", "Cd", "S", "Cd", "S", "Cd", "S", "Cd", "S", "S", "Cd", "Cd", "Cd", "S", "S", "Cd", "Cd", "La", "Cd", "S", "S", "Cd", "La", "Cd", "La", "S", "S", "S", "S", "La", "S", "S", "La", "La", "La", "Sb", "Sb", "La", "La", "Sb", "Sb", "Sb", "Sb", "La", "La", "La", "La", "La", "La", "Sb", "Sb", "La", "La", "Sb", "Sb", "Sb", "Sb", "La", "La", "La", "La", "La", "La", "Sb", "Sb"], "cartesian_positions_angstrom": [[-3.382, 8.512, -15.896], [-7.304, 5.935, -15.483], [-6.174, 8.471, -15.172], [-11.067, 9.051, -15.182], [0.955, 7.468, -15.118], [-4.963, 3.389, -14.751], [-9.114, 11.223, -13.991], [-1.874, 6.347, -13.941], [-6.394, 10.463, -13.69], [-9.772, 6.498, -13.428], [-1.124, 2.279, -12.771], [-3.492, 4.423, -12.524], [-2.008, 8.8, -12.352], [0.146, 4.953, -12.46], [-8.232, 13.202, -12.124], [-9.137, 9.438, -11.646], [-8.582, 5.25, -11.192], [-5.963, 4.473, -10.852], [-6.393, 10.074, -10.874], [-0.647, 6.987, -10.59], [2.133, 4.957, -10.474], [-5.726, 7.351, -10.382], [-3.281, 7.301, -10.404], [1.658, 7.787, -10.165], [-11.091, 8.183, -10.087], [-0.797, 3.235, -9.709], [-6.269, 4.182, -8.025], [-6.296, 10.812, -8.019], [-10.357, 6.621, -8.063], [-2.012, 6.698, -7.936], [-2.066, 4.161, -7.687], [2.147, 4.421, -7.733], [-6.197, 6.777, -7.753], [2.089, 7.043, -7.57], [-4.254, 3.435, -6.609], [-0.106, 7.668, -6.585], [0.096, 3.376, -6.538], [0.121, 0.844, -6.59], [-4.203, 10.175, -6.636], [-4.082, 7.599, -6.647], [-8.299, 10.106, -6.586], [-8.337, 7.536, -6.68], [0.0, 6.781, -4.214], [0.0, 4.226, -4.214], [0.0, 0.003, -4.214], [-8.341, 11.004, -4.214], [-4.17, 6.781, -4.214], [-4.17, 4.226, -4.214], [-8.341, 6.781, -4.214], [-4.17, 11.004, -4.214], [-2.085, 3.392, -3.01], [2.085, 7.615, -3.01], [2.085, 3.392, -3.01], [-10.426, 7.615, -3.01], [-6.256, 3.392, -3.01], [-2.085, 7.615, -3.01], [-6.256, 10.169, -3.01], [-6.256, 7.615, -3.01], [2.085, 6.781, -0.602], [2.085, 4.226, -0.602], [-10.426, 6.781, -0.602], [-6.256, 11.004, -0.602], [-2.085, 6.781, -0.602], [-2.085, 4.226, -0.602], [-6.256, 6.781, -0.602], [-6.256, 4.226, -0.602], [0.0, 3.392, 0.602], [0.0, 0.837, 0.602], [-8.341, 10.169, 0.602], [-8.341, 7.615, 0.602], [-4.17, 3.392, 0.602], [0.0, 7.615, 0.602], [-4.17, 10.169, 0.602], [-4.17, 7.615, 0.602], [0.0, 0.003, 3.01], [-8.341, 11.004, 3.01], [-8.341, 6.781, 3.01], [-4.17, 11.004, 3.01], [0.0, 6.781, 3.01], [0.0, 4.226, 3.01], [-4.17, 6.781, 3.01], [-4.17, 4.226, 3.01], [2.085, 3.392, 4.214], [-10.426, 7.615, 4.214], [-6.256, 10.169, 4.214], [-6.256, 7.615, 4.214], [-2.085, 3.392, 4.214], [2.085, 7.615, 4.214], [-6.256, 3.392, 4.214], [-2.085, 7.615, 4.214], [-10.666, 6.602, 6.56], [-6.435, 10.877, 6.645], [-6.15, 6.735, 6.552], [-6.13, 4.162, 6.661], [2.034, 6.81, 6.513], [2.152, 4.221, 6.684], [-2.055, 6.801, 6.612], [-1.972, 4.15, 6.667], [0.122, 3.023, 7.522], [-8.448, 7.265, 7.556], [-4.134, 7.747, 7.778], [-4.043, 3.226, 7.944], [-4.173, 10.361, 7.801], [-8.387, 9.759, 7.93], [0.058, 7.425, 7.979], [-0.154, 0.617, 8.247], [-2.59, 5.187, 9.766], [-5.413, 4.618, 9.977], [1.738, 5.891, 9.838], [-7.533, 6.45, 9.793], [-10.253, 9.96, 10.012], [-7.021, 9.194, 10.124], [-5.342, 11.217, 10.32], [-4.553, 7.883, 10.621], [-1.23, 8.835, 11.269], [0.338, 1.707, 11.306], [-0.565, 4.832, 11.418], [-2.64, 1.538, 11.532], [-9.63, 6.99, 12.174], [3.642, 5.755, 12.315], [-8.42, 9.632, 12.516], [-5.074, 9.702, 12.783], [-4.443, 5.99, 12.762], [-7.104, 4.736, 12.78], [-2.688, 3.849, 13.298], [0.963, 6.217, 13.521], [0.839, 2.983, 14.356], [-1.225, 8.815, 14.374], [-11.097, 6.534, 14.589], [-4.466, 7.905, 14.939], [-7.595, 6.084, 15.535], [-7.096, 10.204, 15.574], [2.543, 6.843, 16.199], [-2.825, 5.281, 16.192], [-9.892, 10.582, 16.953], [-5.668, 4.0, 16.926], [-0.474, 7.202, 17.272], [-0.977, 2.97, 17.223], [-5.294, 11.476, 17.863], [-7.31, 8.051, 17.959], [-3.73, 8.707, 18.294], [-10.516, 7.791, 18.575], [3.289, 6.667, 19.451], [-3.437, 5.76, 19.418], [-3.418, 2.423, 19.459], [0.298, 4.912, 19.495], [-6.697, 5.684, 19.898], [-7.609, 10.696, 19.961], [-2.08, 9.587, 21.035], [-10.334, 9.721, 21.379], [-9.696, 6.038, 21.536], [-5.813, 8.466, 21.497], [-1.769, 3.482, 22.035], [0.243, 6.869, 22.02], [-0.171, 0.706, 22.399], [-3.042, 6.647, 22.467]]}, "structure_relaxed_in_r2scan": {"lattice_angstrom": [[4.17, 6.778, 0.0], [-12.511, 6.778, 0.0], [-1.077, 2.313, 39.005]], "species": ["Sb", "Sb", "Cd", "Sb", "Sb", "La", "La", "La", "S", "La", "La", "S", "S", "S", "S", "S", "S", "La", "La", "Cd", "La", "S", "Cd", "S", "Cd", "Cd", "S", "S", "Cd", "Cd", "S", "S", "Cd", "Cd", "Cd", "S", "Cd", "S", "Cd", "S", "Cd", "S", "Cd", "S", "Cd", "S", "Cd", "S", "Cd", "S", "Cd", "S", "Cd", "S", "Cd", "S", "Cd", "S", "Cd", "S", "Cd", "S", "Cd", "S", "Cd", "S", "Cd", "S", "Cd", "S", "Cd", "S", "Cd", "S", "Cd", "S", "Cd", "S", "Cd", "S", "Cd", "S", "Cd", "S", "Cd", "S", "Cd", "S", "Cd", "S", "Cd", "S", "Cd", "S", "Cd", "S", "Cd", "S", "Cd", "S", "S", "Cd", "Cd", "Cd", "S", "S", "Cd", "Cd", "La", "Cd", "S", "S", "Cd", "La", "Cd", "La", "S", "S", "S", "S", "La", "S", "S", "La", "La", "La", "Sb", "Sb", "La", "La", "Sb", "Sb", "Sb", "Sb", "La", "La", "La", "La", "La", "La", "Sb", "Sb", "La", "La", "Sb", "Sb", "Sb", "Sb", "La", "La", "La", "La", "La", "La", "Sb", "Sb"], "cartesian_positions_angstrom": [[-3.131, 8.112, -15.736], [-7.151, 5.56, -15.342], [-6.17, 8.292, -15.409], [-10.82, 8.351, -15.122], [1.029, 7.436, -15.238], [-4.878, 3.24, -14.655], [-8.656, 10.406, -13.911], [-1.549, 6.097, -13.66], [-5.946, 10.001, -13.377], [-9.542, 6.017, -13.137], [-0.919, 1.935, -12.948], [-3.16, 4.037, -12.423], [-1.826, 8.642, -12.291], [0.772, 4.338, -13.387], [-8.154, 12.77, -12.292], [-9.033, 9.155, -11.403], [-8.35, 4.866, -10.866], [-5.688, 4.243, -10.649], [-6.397, 9.825, -10.579], [-0.597, 6.85, -10.405], [2.052, 4.927, -10.829], [-5.565, 7.158, -10.284], [-3.16, 7.893, -10.055], [1.836, 7.738, -10.273], [-11.506, 8.47, -9.954], [-1.023, 3.893, -10.173], [-6.207, 4.175, -7.844], [-6.312, 10.906, -7.885], [-10.444, 6.733, -8.185], [-2.029, 6.862, -7.773], [-2.087, 4.28, -7.814], [2.104, 4.351, -7.953], [-6.24, 6.746, -7.74], [2.199, 6.955, -7.784], [-4.122, 3.391, -6.603], [0.06, 7.635, -6.578], [0.04, 3.453, -6.646], [0.074, 0.906, -6.55], [-4.207, 10.207, -6.643], [-4.166, 7.647, -6.56], [-8.401, 10.131, -6.638], [-8.387, 7.554, -6.69], [0.0, 6.781, -4.214], [0.0, 4.226, -4.214], [0.0, 0.003, -4.214], [-8.341, 11.004, -4.214], [-4.17, 6.781, -4.214], [-4.17, 4.226, -4.214], [-8.341, 6.781, -4.214], [-4.17, 11.004, -4.214], [-2.085, 3.392, -3.01], [2.085, 7.615, -3.01], [2.085, 3.392, -3.01], [-10.426, 7.615, -3.01], [-6.256, 3.392, -3.01], [-2.085, 7.615, -3.01], [-6.256, 10.169, -3.01], [-6.256, 7.615, -3.01], [2.085, 6.781, -0.602], [2.085, 4.226, -0.602], [-10.426, 6.781, -0.602], [-6.256, 11.004, -0.602], [-2.085, 6.781, -0.602], [-2.085, 4.226, -0.602], [-6.256, 6.781, -0.602], [-6.256, 4.226, -0.602], [0.0, 3.392, 0.602], [0.0, 0.837, 0.602], [-8.341, 10.169, 0.602], [-8.341, 7.615, 0.602], [-4.17, 3.392, 0.602], [0.0, 7.615, 0.602], [-4.17, 10.169, 0.602], [-4.17, 7.615, 0.602], [0.0, 0.003, 3.01], [-8.341, 11.004, 3.01], [-8.341, 6.781, 3.01], [-4.17, 11.004, 3.01], [0.0, 6.781, 3.01], [0.0, 4.226, 3.01], [-4.17, 6.781, 3.01], [-4.17, 4.226, 3.01], [2.085, 3.392, 4.214], [-10.426, 7.615, 4.214], [-6.256, 10.169, 4.214], [-6.256, 7.615, 4.214], [-2.085, 3.392, 4.214], [2.085, 7.615, 4.214], [-6.256, 3.392, 4.214], [-2.085, 7.615, 4.214], [-10.637, 6.65, 6.598], [-6.43, 10.922, 6.609], [-6.109, 6.748, 6.558], [-6.114, 4.184, 6.653], [2.061, 6.811, 6.533], [2.149, 4.226, 6.61], [-2.068, 6.748, 6.642], [-1.946, 4.124, 6.71], [0.168, 3.085, 7.736], [-8.397, 7.272, 7.597], [-4.13, 7.866, 7.696], [-4.035, 3.248, 7.985], [-4.192, 10.465, 7.818], [-8.408, 9.782, 7.861], [0.052, 7.397, 7.988], [-0.167, 0.572, 8.226], [-2.144, 6.252, 10.217], [-4.737, 4.708, 10.219], [1.734, 5.838, 9.869], [-7.28, 6.032, 9.588], [-10.453, 9.869, 9.802], [-7.147, 9.59, 10.099], [-5.456, 11.445, 10.339], [-4.734, 8.045, 10.522], [-1.337, 8.787, 11.091], [0.265, 1.644, 11.296], [-0.5, 4.6, 11.482], [-2.686, 1.426, 11.53], [-9.683, 6.851, 11.969], [3.576, 5.664, 12.291], [-8.455, 9.563, 12.592], [-5.142, 9.719, 12.758], [-4.532, 6.043, 12.694], [-7.124, 4.71, 12.716], [-2.887, 3.794, 13.208], [0.891, 6.134, 13.537], [0.97, 2.898, 14.325], [-1.3, 8.861, 14.32], [-11.131, 6.464, 14.513], [-4.483, 7.927, 14.928], [-7.69, 6.138, 15.422], [-7.107, 10.195, 15.534], [2.597, 6.863, 16.124], [-2.865, 5.267, 16.118], [-9.887, 10.606, 16.961], [-5.752, 4.022, 16.906], [-0.469, 7.167, 17.134], [-0.948, 2.995, 17.202], [-5.335, 11.541, 17.846], [-7.304, 8.036, 17.934], [-3.818, 8.704, 18.245], [-10.564, 7.846, 18.578], [3.201, 6.694, 19.392], [-3.465, 5.793, 19.392], [-3.474, 2.458, 19.293], [0.204, 4.995, 19.575], [-6.767, 5.631, 19.844], [-7.68, 10.711, 19.758], [-2.059, 9.543, 21.047], [-10.232, 9.753, 21.352], [-9.849, 5.957, 21.655], [-5.894, 8.499, 21.457], [-1.787, 3.369, 21.839], [0.112, 6.744, 22.528], [-0.34, 0.525, 22.378], [-3.114, 6.63, 22.478]]}}, {"contact_face": "(211)", "contact_strains_percent": [-0.9, -1.4], "area_angstrom2": 113.1, "formula": "Cd48La31S55Sb19", "electron_barrier_eV": -0.32, "hole_barrier_eV": 2.48, "interface_energy_J_per_m2": -1.23, "rough_electron_barriers_at_the_semiconductors_upper_and_lower_faces_from_the_field_in_its_middle_eV": [-0.57, -0.07], "depth_of_the_deepest_atom_whose_bonding_differs_from_the_bulks_angstrom": 4.1, "k_mesh": [4, 2, 1], "largest_force_eV_per_angstrom": 0.07, "relaxation_settled": true, "thickest_mixed_layer_angstrom": 2.9, "contact_atoms": 50, "contact_atoms_over_3.6_angstrom_from_the_semiconductors": 27, "structure_from_the_learned_potential": {"lattice_angstrom": [[8.341, 0.0, 0.0], [0.0, 13.555, 0.0], [4.244, 2.073, 38.303]], "species": ["Sb", "Sb", "Sb", "Sb", "La", "La", "La", "La", "La", "Cd", "S", "La", "Cd", "S", "S", "Cd", "S", "S", "S", "La", "La", "Cd", "Cd", "La", "S", "S", "S", "Cd", "S", "Cd", "S", "S", "S", "Cd", "Cd", "Cd", "Cd", "S", "Cd", "S", "Cd", "S", "Cd", "S", "Cd", "S", "Cd", "S", "Cd", "S", "Cd", "S", "Cd", "S", "Cd", "S", "Cd", "S", "Cd", "S", "Cd", "S", "Cd", "S", "Cd", "S", "Cd", "S", "Cd", "S", "Cd", "S", "Cd", "S", "Cd", "S", "Cd", "S", "Cd", "S", "Cd", "S", "Cd", "S", "Cd", "S", "Cd", "S", "Cd", "S", "Cd", "S", "Cd", "S", "Cd", "S", "Cd", "S", "Cd", "S", "Cd", "S", "Cd", "S", "S", "Cd", "Cd", "S", "La", "S", "La", "Cd", "S", "Cd", "S", "S", "Sb", "S", "S", "La", "La", "La", "La", "Sb", "Sb", "La", "La", "Sb", "Sb", "Sb", "Sb", "La", "La", "La", "La", "La", "La", "Sb", "Sb", "La", "La", "Sb", "Sb", "Sb", "Sb", "La", "La", "La", "La", "La", "La", "Sb", "Sb"], "cartesian_positions_angstrom": [[7.278, 0.304, -15.794], [3.15, 2.091, -15.665], [5.944, 9.75, -15.435], [1.903, 6.403, -15.214], [4.366, 12.544, -14.828], [0.243, 3.154, -14.554], [8.212, 11.352, -13.79], [4.142, 4.739, -13.6], [3.32, 9.2, -13.199], [3.848, 1.536, -12.815], [2.482, 11.998, -12.721], [7.93, 6.453, -12.807], [6.531, 0.646, -12.628], [6.673, 3.775, -12.607], [5.1, 7.192, -12.311], [1.001, 0.697, -12.256], [1.56, 4.408, -12.224], [5.707, 11.108, -12.23], [0.552, 9.089, -12.086], [6.524, 9.037, -10.422], [4.054, 12.492, -10.343], [4.34, 3.177, -10.382], [3.594, 5.926, -10.328], [8.216, 3.402, -10.067], [2.164, 1.143, -9.972], [6.107, 1.096, -9.97], [7.659, 6.438, -9.96], [2.987, 9.058, -9.933], [6.188, 10.954, -8.135], [2.037, 6.792, -8.176], [2.178, 11.023, -8.018], [1.839, 4.152, -7.902], [6.172, 3.996, -7.847], [1.972, 0.002, -7.674], [6.235, -0.018, -7.688], [6.412, 6.501, -7.578], [4.188, 10.101, -6.588], [4.278, 7.554, -6.668], [3.963, 3.41, -6.636], [4.109, 0.817, -6.6], [0.046, 10.249, -6.662], [0.138, 7.684, -6.624], [-0.106, 3.371, -6.497], [-0.071, 0.812, -6.564], [0.0, 0.003, -4.214], [0.0, 11.004, -4.214], [0.0, 6.781, -4.214], [0.0, 4.226, -4.214], [4.17, 0.003, -4.214], [4.17, 11.004, -4.214], [4.17, 6.781, -4.214], [4.17, 4.226, -4.214], [6.256, 10.169, -3.01], [6.256, 7.615, -3.01], [6.256, 3.392, -3.01], [6.256, 0.837, -3.01], [2.085, 10.169, -3.01], [2.085, 7.615, -3.01], [2.085, 3.392, -3.01], [2.085, 0.837, -3.01], [2.085, 0.003, -0.602], [2.085, 11.004, -0.602], [2.085, 6.781, -0.602], [2.085, 4.226, -0.602], [6.256, 0.003, -0.602], [6.256, 11.004, -0.602], [6.256, 6.781, -0.602], [6.256, 4.226, -0.602], [0.0, 10.169, 0.602], [0.0, 7.615, 0.602], [0.0, 3.392, 0.602], [0.0, 0.837, 0.602], [4.17, 10.169, 0.602], [4.17, 7.615, 0.602], [4.17, 3.392, 0.602], [4.17, 0.837, 0.602], [4.17, 0.003, 3.01], [4.17, 11.004, 3.01], [4.17, 6.781, 3.01], [4.17, 4.226, 3.01], [0.0, 0.003, 3.01], [0.0, 11.004, 3.01], [0.0, 6.781, 3.01], [0.0, 4.226, 3.01], [2.085, 10.169, 4.214], [2.085, 7.615, 4.214], [2.085, 3.392, 4.214], [2.085, 0.837, 4.214], [6.256, 10.169, 4.214], [6.256, 7.615, 4.214], [6.256, 3.392, 4.214], [6.256, 0.837, 4.214], [6.096, -0.151, 6.471], [6.378, 10.856, 6.711], [6.296, 6.754, 6.616], [6.186, 4.185, 6.668], [2.044, -0.142, 6.554], [2.095, 10.855, 6.722], [2.134, 6.696, 6.454], [2.178, 4.137, 6.74], [8.326, 3.107, 7.251], [4.099, 0.661, 7.783], [8.429, 9.818, 7.901], [8.22, 0.675, 7.637], [4.147, 7.525, 7.827], [4.227, 10.089, 7.901], [4.273, 3.16, 8.05], [0.128, 7.279, 7.981], [2.382, 6.452, 9.854], [4.768, 11.088, 10.17], [7.339, 12.761, 9.924], [3.791, -0.166, 10.29], [4.09, 4.313, 10.323], [6.565, 7.53, 10.33], [8.108, 10.106, 10.55], [1.402, 0.228, 10.918], [5.82, 1.463, 11.428], [2.908, 8.015, 12.051], [0.852, 4.735, 11.513], [6.415, 4.588, 12.072], [2.571, 2.422, 12.123], [5.245, 9.741, 12.622], [1.209, 10.158, 12.908], [7.378, 7.634, 13.814], [3.356, 12.373, 13.846], [5.774, 0.81, 14.442], [1.679, 5.974, 14.044], [0.396, 2.616, 14.65], [4.484, 4.084, 14.601], [3.103, 8.44, 15.494], [7.326, 11.628, 15.112], [5.595, 6.66, 16.205], [1.436, 13.481, 16.062], [4.325, 11.027, 16.616], [0.101, 9.08, 16.64], [6.858, 3.321, 17.062], [2.642, 3.342, 17.052], [4.574, 0.777, 17.638], [0.386, 5.868, 17.721], [2.87, 7.655, 18.753], [7.047, 12.518, 18.645], [5.96, 9.228, 18.782], [1.777, 10.949, 18.679], [0.416, 1.668, 19.04], [4.609, 4.939, 19.035], [2.811, 13.542, 20.287], [6.961, 6.611, 20.432], [1.604, 4.303, 20.64], [5.766, 2.327, 20.628], [4.143, 10.138, 21.358], [8.337, 10.003, 21.23], [1.967, 7.405, 21.874], [6.1, 12.738, 21.795]]}, "structure_relaxed_in_r2scan": {"lattice_angstrom": [[8.341, 0.0, 0.0], [0.0, 13.555, 0.0], [4.174, 2.113, 38.342]], "species": ["Sb", "Sb", "Sb", "Sb", "La", "La", "La", "La", "La", "Cd", "S", "La", "Cd", "S", "S", "Cd", "S", "S", "S", "La", "La", "Cd", "Cd", "La", "S", "S", "S", "Cd", "S", "Cd", "S", "S", "S", "Cd", "Cd", "Cd", "Cd", "S", "Cd", "S", "Cd", "S", "Cd", "S", "Cd", "S", "Cd", "S", "Cd", "S", "Cd", "S", "Cd", "S", "Cd", "S", "Cd", "S", "Cd", "S", "Cd", "S", "Cd", "S", "Cd", "S", "Cd", "S", "Cd", "S", "Cd", "S", "Cd", "S", "Cd", "S", "Cd", "S", "Cd", "S", "Cd", "S", "Cd", "S", "Cd", "S", "Cd", "S", "Cd", "S", "Cd", "S", "Cd", "S", "Cd", "S", "Cd", "S", "Cd", "S", "Cd", "S", "Cd", "S", "S", "Cd", "Cd", "S", "La", "S", "La", "Cd", "S", "Cd", "S", "S", "Sb", "S", "S", "La", "La", "La", "La", "Sb", "Sb", "La", "La", "Sb", "Sb", "Sb", "Sb", "La", "La", "La", "La", "La", "La", "Sb", "Sb", "La", "La", "Sb", "Sb", "Sb", "Sb", "La", "La", "La", "La", "La", "La", "Sb", "Sb"], "cartesian_positions_angstrom": [[7.358, 0.294, -15.834], [3.249, 2.093, -15.759], [6.01, 9.694, -15.462], [1.927, 6.409, -15.217], [4.458, 12.52, -14.957], [0.325, 3.163, -14.58], [8.214, 11.374, -13.812], [4.124, 4.731, -13.554], [3.319, 9.238, -13.262], [3.721, 1.514, -12.968], [2.479, 12.061, -12.79], [7.907, 6.476, -12.873], [6.48, 0.762, -12.724], [6.647, 3.766, -12.648], [5.084, 7.241, -12.347], [0.991, 0.812, -12.306], [1.496, 4.493, -12.201], [5.717, 11.124, -12.295], [0.552, 9.104, -12.116], [6.481, 9.082, -10.474], [4.039, 12.6, -10.475], [4.062, 3.002, -10.5], [3.697, 5.802, -10.274], [8.105, 3.445, -10.094], [2.035, 1.128, -9.899], [6.06, 1.109, -9.982], [7.581, 6.478, -9.977], [3.006, 9.064, -9.957], [6.215, 10.947, -8.112], [2.033, 6.817, -8.224], [2.167, 10.981, -7.996], [1.852, 4.179, -7.923], [6.198, 4.015, -7.788], [1.97, -0.048, -7.657], [6.237, -0.016, -7.728], [6.416, 6.522, -7.592], [4.205, 10.109, -6.628], [4.288, 7.56, -6.648], [3.968, 3.4, -6.673], [4.109, 0.81, -6.582], [0.034, 10.236, -6.688], [0.145, 7.675, -6.61], [-0.062, 3.373, -6.514], [-0.079, 0.81, -6.544], [0.0, 0.003, -4.214], [0.0, 11.004, -4.214], [0.0, 6.781, -4.214], [0.0, 4.226, -4.214], [4.17, 0.003, -4.214], [4.17, 11.004, -4.214], [4.17, 6.781, -4.214], [4.17, 4.226, -4.214], [6.256, 10.169, -3.01], [6.256, 7.615, -3.01], [6.256, 3.392, -3.01], [6.256, 0.837, -3.01], [2.085, 10.169, -3.01], [2.085, 7.615, -3.01], [2.085, 3.392, -3.01], [2.085, 0.837, -3.01], [2.085, 0.003, -0.602], [2.085, 11.004, -0.602], [2.085, 6.781, -0.602], [2.085, 4.226, -0.602], [6.256, 0.003, -0.602], [6.256, 11.004, -0.602], [6.256, 6.781, -0.602], [6.256, 4.226, -0.602], [0.0, 10.169, 0.602], [0.0, 7.615, 0.602], [0.0, 3.392, 0.602], [0.0, 0.837, 0.602], [4.17, 10.169, 0.602], [4.17, 7.615, 0.602], [4.17, 3.392, 0.602], [4.17, 0.837, 0.602], [4.17, 0.003, 3.01], [4.17, 11.004, 3.01], [4.17, 6.781, 3.01], [4.17, 4.226, 3.01], [0.0, 0.003, 3.01], [0.0, 11.004, 3.01], [0.0, 6.781, 3.01], [0.0, 4.226, 3.01], [2.085, 10.169, 4.214], [2.085, 7.615, 4.214], [2.085, 3.392, 4.214], [2.085, 0.837, 4.214], [6.256, 10.169, 4.214], [6.256, 7.615, 4.214], [6.256, 3.392, 4.214], [6.256, 0.837, 4.214], [6.125, -0.145, 6.498], [6.416, 10.857, 6.7], [6.299, 6.743, 6.641], [6.204, 4.171, 6.663], [2.066, -0.135, 6.578], [2.142, 10.86, 6.702], [2.161, 6.693, 6.473], [2.202, 4.125, 6.721], [8.351, 3.129, 7.321], [4.12, 0.65, 7.815], [8.484, 9.819, 7.902], [8.246, 0.679, 7.652], [4.168, 7.535, 7.828], [4.273, 10.103, 7.929], [4.282, 3.158, 8.08], [0.136, 7.267, 7.956], [2.373, 6.53, 9.915], [4.791, 11.055, 10.222], [7.349, 12.762, 9.954], [3.761, -0.212, 10.377], [4.113, 4.382, 10.296], [6.622, 7.618, 10.441], [8.214, 10.101, 10.478], [1.374, 0.262, 10.972], [5.79, 1.48, 11.412], [2.889, 8.023, 12.123], [0.839, 4.78, 11.481], [6.399, 4.614, 12.107], [2.551, 2.492, 12.136], [5.15, 9.774, 12.804], [1.132, 10.127, 12.983], [7.32, 7.629, 13.797], [3.299, 12.348, 13.873], [5.709, 0.792, 14.474], [1.612, 5.952, 14.12], [0.37, 2.661, 14.601], [4.447, 4.075, 14.581], [3.053, 8.442, 15.521], [7.273, 11.615, 15.1], [5.549, 6.651, 16.22], [1.37, 13.501, 16.089], [4.293, 11.02, 16.718], [0.056, 9.104, 16.721], [6.862, 3.287, 17.08], [2.645, 3.368, 17.093], [4.537, 0.772, 17.615], [0.367, 5.89, 17.666], [2.854, 7.632, 18.815], [7.034, 12.553, 18.662], [5.935, 9.23, 18.8], [1.731, 10.971, 18.706], [0.431, 1.673, 19.02], [4.637, 4.953, 19.004], [2.817, 13.561, 20.264], [6.946, 6.622, 20.416], [1.615, 4.3, 20.59], [5.766, 2.367, 20.617], [4.141, 10.184, 21.333], [8.326, 9.973, 21.24], [1.964, 7.418, 21.937], [6.114, 12.753, 21.858]]}}, {"contact_face": "(211)", "contact_strains_percent": [4.2, -6.3], "area_angstrom2": 113.1, "formula": "Cd55La32S62Sb20", "electron_barrier_eV": -0.24, "hole_barrier_eV": 2.4, "interface_energy_J_per_m2": -1.29, "rough_electron_barriers_at_the_semiconductors_upper_and_lower_faces_from_the_field_in_its_middle_eV": [-0.13, -0.34], "depth_of_the_deepest_atom_whose_bonding_differs_from_the_bulks_angstrom": 3.5, "k_mesh": [4, 2, 1], "largest_force_eV_per_angstrom": 0.067, "relaxation_settled": true, "thickest_mixed_layer_angstrom": 3.5, "contact_atoms": 52, "contact_atoms_over_3.6_angstrom_from_the_semiconductors": 33, "structure_from_the_learned_potential": {"lattice_angstrom": [[4.17, 6.778, 0.0], [-12.511, 6.778, 0.0], [-2.725, 2.441, 42.317]], "species": ["Sb", "Sb", "La", "Sb", "Sb", "La", "La", "La", "La", "S", "S", "S", "Sb", "La", "La", "S", "S", "S", "La", "Cd", "Cd", "Cd", "Cd", "Cd", "S", "Cd", "S", "S", "La", "Cd", "S", "S", "S", "S", "Cd", "Cd", "Cd", "Cd", "S", "Cd", "S", "Cd", "S", "Cd", "S", "Cd", "S", "Cd", "S", "Cd", "S", "Cd", "S", "Cd", "S", "Cd", "S", "Cd", "S", "Cd", "S", "Cd", "S", "Cd", "S", "Cd", "S", "Cd", "S", "Cd", "S", "Cd", "S", "Cd", "S", "Cd", "S", "Cd", "S", "Cd", "S", "Cd", "S", "Cd", "S", "Cd", "S", "Cd", "S", "Cd", "S", "Cd", "S", "Cd", "S", "Cd", "S", "Cd", "S", "Cd", "S", "Cd", "Cd", "S", "S", "S", "S", "Cd", "Cd", "Cd", "Cd", "Cd", "S", "S", "Cd", "S", "S", "Cd", "S", "Cd", "Cd", "S", "Cd", "S", "La", "S", "S", "S", "Cd", "La", "S", "S", "Sb", "La", "S", "La", "La", "La", "La", "Sb", "Sb", "La", "La", "Sb", "Sb", "Sb", "Sb", "La", "La", "La", "La", "La", "La", "Sb", "Sb", "La", "La", "Sb", "Sb", "Sb", "Sb", "La", "La", "La", "La", "La", "La", "Sb", "Sb"], "cartesian_positions_angstrom": [[2.139, 3.858, -16.486], [-1.543, 1.452, -16.26], [-10.394, 7.383, -16.2], [-1.759, 9.065, -16.109], [-7.123, 7.728, -15.867], [0.166, 6.3, -15.084], [-3.571, 3.995, -14.617], [-4.486, 9.319, -14.352], [-8.693, 10.301, -13.726], [-4.306, 6.521, -13.497], [2.206, 5.67, -13.089], [0.229, 8.353, -13.019], [-10.324, 7.37, -13.085], [-0.934, 1.575, -12.961], [-7.053, 6.7, -12.698], [-1.132, 4.493, -13.074], [-6.408, 9.541, -12.333], [-3.167, 10.668, -12.182], [0.253, 6.255, -11.115], [-3.881, 5.711, -11.07], [-7.359, 12.82, -10.738], [-5.207, 3.042, -11.132], [-9.747, 8.204, -10.326], [-2.803, 3.402, -9.835], [-1.741, 1.108, -10.17], [-8.948, 10.755, -10.115], [-2.155, 7.528, -10.163], [-5.965, 6.997, -10.097], [-4.58, 9.425, -9.957], [-10.35, 6.629, -8.067], [-6.461, 3.864, -8.006], [-6.226, 10.769, -7.972], [-2.041, 4.24, -7.621], [2.099, 4.413, -7.903], [2.273, 6.935, -7.678], [-2.066, 6.788, -7.636], [-6.408, 6.377, -7.653], [-4.328, 3.425, -6.602], [0.068, 7.65, -6.634], [0.158, 3.373, -6.588], [0.238, 0.837, -6.616], [-4.26, 10.064, -6.468], [-4.284, 7.494, -6.679], [-8.37, 10.135, -6.618], [-8.383, 7.549, -6.638], [0.0, 6.781, -4.214], [0.0, 4.226, -4.214], [0.0, 0.003, -4.214], [-8.341, 11.004, -4.214], [-4.17, 6.781, -4.214], [-4.17, 4.226, -4.214], [-8.341, 6.781, -4.214], [-4.17, 11.004, -4.214], [-2.085, 3.392, -3.01], [2.085, 7.615, -3.01], [2.085, 3.392, -3.01], [-10.426, 7.615, -3.01], [-6.256, 3.392, -3.01], [-2.085, 7.615, -3.01], [-6.256, 10.169, -3.01], [-6.256, 7.615, -3.01], [2.085, 6.781, -0.602], [2.085, 4.226, -0.602], [-10.426, 6.781, -0.602], [-6.256, 11.004, -0.602], [-2.085, 6.781, -0.602], [-2.085, 4.226, -0.602], [-6.256, 6.781, -0.602], [-6.256, 4.226, -0.602], [0.0, 3.392, 0.602], [0.0, 0.837, 0.602], [-8.341, 10.169, 0.602], [-8.341, 7.615, 0.602], [-4.17, 3.392, 0.602], [0.0, 7.615, 0.602], [-4.17, 10.169, 0.602], [-4.17, 7.615, 0.602], [0.0, 0.003, 3.01], [-8.341, 11.004, 3.01], [-8.341, 6.781, 3.01], [-4.17, 11.004, 3.01], [0.0, 6.781, 3.01], [0.0, 4.226, 3.01], [-4.17, 6.781, 3.01], [-4.17, 4.226, 3.01], [2.085, 3.392, 4.214], [-10.426, 7.615, 4.214], [-6.256, 10.169, 4.214], [-6.256, 7.615, 4.214], [-2.085, 3.392, 4.214], [2.085, 7.615, 4.214], [-6.256, 3.392, 4.214], [-2.085, 7.615, 4.214], [-10.33, 6.767, 6.559], [-6.237, 10.99, 6.666], [-6.278, 6.764, 6.599], [-6.287, 4.196, 6.656], [2.076, 6.66, 6.536], [2.115, 4.142, 6.663], [-2.187, 6.778, 6.608], [-2.097, 4.213, 6.628], [-0.021, 3.256, 7.707], [-4.174, 3.36, 7.793], [0.002, 7.568, 7.668], [-8.323, 7.652, 7.858], [-4.246, 7.562, 7.911], [0.009, 0.722, 7.709], [-4.189, 10.127, 7.882], [-8.302, 10.215, 7.915], [-11.567, 6.797, 9.91], [0.032, 6.385, 9.832], [-4.492, 6.611, 10.285], [0.07, 3.858, 10.185], [-4.156, 4.06, 10.269], [-8.685, 6.905, 10.289], [-4.119, 11.011, 10.329], [-8.243, 11.2, 10.425], [-2.068, 9.695, 11.089], [-2.111, 7.17, 11.062], [-10.639, 9.08, 11.243], [-2.058, 3.042, 11.336], [-6.567, 7.574, 11.54], [-6.16, 10.077, 11.446], [1.662, 7.296, 11.584], [3.602, 5.78, 12.992], [-1.102, 3.853, 13.702], [-9.94, 10.032, 13.503], [-1.295, 9.464, 13.669], [-6.373, 5.349, 13.592], [-0.744, 6.675, 13.468], [-6.205, 10.184, 14.146], [-10.83, 6.941, 14.329], [-3.907, 6.495, 14.659], [-3.352, 3.37, 15.318], [1.967, 7.379, 15.007], [-7.995, 7.984, 14.286], [-3.585, 9.584, 15.253], [0.614, 2.484, 15.533], [-6.554, 11.852, 16.437], [-7.58, 5.776, 16.844], [3.041, 3.784, 17.345], [-4.446, 6.541, 17.74], [1.897, 6.859, 17.722], [-1.624, 4.133, 17.891], [-1.276, 8.527, 17.769], [-11.714, 7.41, 18.492], [-5.79, 9.31, 18.51], [0.89, 3.566, 19.759], [-3.096, 10.676, 19.433], [-8.63, 7.752, 19.12], [-7.803, 11.422, 20.056], [-3.475, 2.909, 20.242], [-1.513, 6.397, 20.287], [-4.834, 5.669, 20.891], [1.66, 6.573, 21.006], [0.396, 0.876, 22.036], [-5.422, 8.61, 21.722], [-9.377, 5.351, 21.856], [-9.165, 9.357, 22.036], [-2.144, 8.763, 22.206], [-1.189, 3.645, 22.519], [-6.674, 4.75, 23.669], [1.648, 4.864, 23.728], [0.612, 8.456, 23.879], [-3.043, 5.983, 23.897], [-6.987, 10.825, 24.246], [-9.231, 7.548, 24.747], [4.086, 6.832, 25.118], [-5.762, 7.755, 24.797]]}, "structure_relaxed_in_r2scan": {"lattice_angstrom": [[4.17, 6.778, 0.0], [-12.511, 6.778, 0.0], [-2.707, 2.426, 42.27]], "species": ["Sb", "Sb", "La", "Sb", "Sb", "La", "La", "La", "La", "S", "S", "S", "Sb", "La", "La", "S", "S", "S", "La", "Cd", "Cd", "Cd", "Cd", "Cd", "S", "Cd", "S", "S", "La", "Cd", "S", "S", "S", "S", "Cd", "Cd", "Cd", "Cd", "S", "Cd", "S", "Cd", "S", "Cd", "S", "Cd", "S", "Cd", "S", "Cd", "S", "Cd", "S", "Cd", "S", "Cd", "S", "Cd", "S", "Cd", "S", "Cd", "S", "Cd", "S", "Cd", "S", "Cd", "S", "Cd", "S", "Cd", "S", "Cd", "S", "Cd", "S", "Cd", "S", "Cd", "S", "Cd", "S", "Cd", "S", "Cd", "S", "Cd", "S", "Cd", "S", "Cd", "S", "Cd", "S", "Cd", "S", "Cd", "S", "Cd", "S", "Cd", "Cd", "S", "S", "S", "S", "Cd", "Cd", "Cd", "Cd", "Cd", "S", "S", "Cd", "S", "S", "Cd", "S", "Cd", "Cd", "S", "Cd", "S", "La", "S", "S", "S", "Cd", "La", "S", "S", "Sb", "La", "S", "La", "La", "La", "La", "Sb", "Sb", "La", "La", "Sb", "Sb", "Sb", "Sb", "La", "La", "La", "La", "La", "La", "Sb", "Sb", "La", "La", "Sb", "Sb", "Sb", "Sb", "La", "La", "La", "La", "La", "La", "Sb", "Sb"], "cartesian_positions_angstrom": [[2.237, 3.938, -16.49], [-1.534, 1.494, -16.239], [-10.478, 7.454, -16.279], [-1.754, 9.05, -16.104], [-7.159, 7.762, -15.802], [0.135, 6.341, -15.136], [-3.526, 3.983, -14.665], [-4.522, 9.305, -14.41], [-8.768, 10.296, -13.551], [-4.343, 6.494, -13.492], [2.146, 5.745, -13.16], [0.215, 8.397, -13.004], [-10.355, 7.289, -13.154], [-0.953, 1.582, -12.969], [-7.074, 6.686, -12.701], [-1.137, 4.496, -13.114], [-6.395, 9.526, -12.291], [-3.181, 10.65, -12.171], [0.23, 6.269, -11.178], [-3.847, 5.718, -11.072], [-7.396, 12.792, -10.796], [-5.218, 3.058, -11.11], [-9.847, 8.257, -10.489], [-2.767, 3.41, -9.904], [-1.748, 1.108, -10.14], [-9.073, 10.8, -10.158], [-2.194, 7.554, -10.134], [-5.969, 6.963, -10.093], [-4.623, 9.406, -10.001], [-10.362, 6.713, -8.205], [-6.423, 3.882, -7.974], [-6.2, 10.787, -7.978], [-2.043, 4.251, -7.64], [2.139, 4.403, -7.844], [2.291, 6.927, -7.694], [-2.081, 6.802, -7.662], [-6.414, 6.401, -7.659], [-4.289, 3.409, -6.621], [0.069, 7.637, -6.626], [0.153, 3.375, -6.62], [0.244, 0.844, -6.598], [-4.252, 10.083, -6.498], [-4.285, 7.504, -6.644], [-8.321, 10.119, -6.647], [-8.4, 7.544, -6.631], [0.0, 6.781, -4.214], [0.0, 4.226, -4.214], [0.0, 0.003, -4.214], [-8.341, 11.004, -4.214], [-4.17, 6.781, -4.214], [-4.17, 4.226, -4.214], [-8.341, 6.781, -4.214], [-4.17, 11.004, -4.214], [-2.085, 3.392, -3.01], [2.085, 7.615, -3.01], [2.085, 3.392, -3.01], [-10.426, 7.615, -3.01], [-6.256, 3.392, -3.01], [-2.085, 7.615, -3.01], [-6.256, 10.169, -3.01], [-6.256, 7.615, -3.01], [2.085, 6.781, -0.602], [2.085, 4.226, -0.602], [-10.426, 6.781, -0.602], [-6.256, 11.004, -0.602], [-2.085, 6.781, -0.602], [-2.085, 4.226, -0.602], [-6.256, 6.781, -0.602], [-6.256, 4.226, -0.602], [0.0, 3.392, 0.602], [0.0, 0.837, 0.602], [-8.341, 10.169, 0.602], [-8.341, 7.615, 0.602], [-4.17, 3.392, 0.602], [0.0, 7.615, 0.602], [-4.17, 10.169, 0.602], [-4.17, 7.615, 0.602], [0.0, 0.003, 3.01], [-8.341, 11.004, 3.01], [-8.341, 6.781, 3.01], [-4.17, 11.004, 3.01], [0.0, 6.781, 3.01], [0.0, 4.226, 3.01], [-4.17, 6.781, 3.01], [-4.17, 4.226, 3.01], [2.085, 3.392, 4.214], [-10.426, 7.615, 4.214], [-6.256, 10.169, 4.214], [-6.256, 7.615, 4.214], [-2.085, 3.392, 4.214], [2.085, 7.615, 4.214], [-6.256, 3.392, 4.214], [-2.085, 7.615, 4.214], [-10.34, 6.762, 6.582], [-6.246, 10.984, 6.652], [-6.294, 6.767, 6.625], [-6.293, 4.196, 6.643], [2.085, 6.669, 6.56], [2.118, 4.147, 6.649], [-2.186, 6.77, 6.624], [-2.095, 4.212, 6.615], [-0.014, 3.258, 7.729], [-4.177, 3.366, 7.805], [-0.003, 7.58, 7.659], [-8.337, 7.666, 7.852], [-4.246, 7.548, 7.908], [0.015, 0.726, 7.708], [-4.197, 10.113, 7.892], [-8.309, 10.232, 7.97], [-11.639, 6.841, 9.998], [-0.011, 6.404, 9.855], [-4.494, 6.614, 10.331], [0.062, 3.88, 10.174], [-4.152, 4.063, 10.256], [-8.68, 6.859, 10.304], [-4.109, 10.98, 10.307], [-8.227, 11.211, 10.42], [-2.062, 9.712, 11.134], [-2.129, 7.19, 11.081], [-10.798, 9.004, 11.429], [-2.052, 3.047, 11.361], [-6.565, 7.579, 11.538], [-6.161, 10.08, 11.464], [1.602, 7.313, 11.594], [3.587, 5.827, 12.986], [-1.114, 3.859, 13.68], [-9.921, 10.045, 13.541], [-1.284, 9.494, 13.687], [-6.382, 5.343, 13.63], [-0.745, 6.703, 13.529], [-6.207, 10.221, 14.121], [-10.835, 6.94, 14.342], [-3.91, 6.503, 14.655], [-3.341, 3.382, 15.374], [1.977, 7.404, 14.986], [-7.959, 7.984, 14.345], [-3.599, 9.601, 15.276], [0.586, 2.477, 15.561], [-6.595, 11.846, 16.471], [-7.573, 5.77, 16.86], [3.071, 3.682, 17.333], [-4.439, 6.522, 17.761], [1.748, 6.616, 17.664], [-1.464, 4.373, 17.782], [-1.204, 8.566, 17.703], [-11.822, 7.43, 18.446], [-5.794, 9.3, 18.464], [0.906, 3.566, 19.846], [-3.078, 10.66, 19.422], [-8.678, 7.738, 19.132], [-7.796, 11.449, 20.099], [-3.336, 2.939, 20.098], [-1.467, 6.414, 20.313], [-4.777, 5.626, 20.91], [1.665, 6.611, 20.986], [0.415, 0.812, 21.99], [-5.472, 8.587, 21.675], [-9.32, 5.372, 21.793], [-9.133, 9.291, 22.026], [-2.187, 8.801, 22.134], [-1.143, 3.667, 22.519], [-6.656, 4.763, 23.612], [1.798, 4.894, 23.71], [0.532, 8.543, 23.727], [-3.038, 6.021, 23.903], [-7.001, 10.906, 24.148], [-9.173, 7.576, 24.749], [4.224, 6.87, 25.17], [-5.738, 7.813, 24.779]]}}], "notes_on_the_results": {"notes": ["in cells 1, 2 and 3 the two interfaces together are rich in the semiconductor's anions, as the search could choose among a face's endings and add atoms; a real contact with fewer to draw on could have another barrier", "at electron barriers under 0.18 eV the Fermi level is inside r²SCAN's own conduction band, whose electrons may hold the barrier up", "in all of its cells the two crystals have mixed, so the interface isn't abrupt: the barrier there is that of the mixed layer found, and not of the contact's own crystal and face, and the interface energy includes the heat of that reaction, as far as this thin cell and short search let it go", "the search could add or remove atoms at the chemical potentials given, as if from a reservoir, and the interface energy includes what that gained; had the two crystals been their only source, with pure elements left over, the same cells would give −0.43 J/m², or less if those elements reacted in turn", "the calculated gap is 0.2 to 0.4 eV narrower than the measured one"]}, "run_times": ["structure search with the learned potential PET-MAD, 3 runs (153 to 169 atoms): 875 to 1,060 s each on 16 vCPUs (AMD EPYC).", "r²SCAN relaxation in our DFT code, 3 runs (153 to 169 atoms): 389 to 1,512 s each on 16 vCPUs (AMD EPYC).", "r²SCAN single point in our DFT code (156 atoms): 834 s on 16 vCPUs (AMD EPYC).", "r²SCAN single point in our DFT code (153 atoms): 213 s on 16 vCPUs (AMD EPYC).", "r²SCAN single point in our DFT code (169 atoms): 155 s on 60 vCPUs (Intel Xeon)."]}